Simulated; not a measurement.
{"formula": "Pr3InO", "space_group": "Pm-3m", "property": "electric field gradients and quadrupole couplings", "method": {"name": "r²SCAN", "program": "our DFT code", "known_error": "In our tests on 74 crystals, 83 quadrupole couplings of various elements lay typically 10% from the measured ones, and within 25% four times in five, though small ones can be far off."}, "notes": ["The gradients are for atoms at rest. Vzz is the tensor's principal value of largest size.", "Spin–orbit coupling is left out, which can move the gradients at and beside In. In our tests it moved some heavy elements' by next to nothing, and Bi's in Bi₂Se₃ by over half.", "In our tests on five metals of lanthanides with 4f in the core, each relaxed in both codes, our DFT code's and VASP's gradients at atoms other than the lanthanide and Pt differed by up to a quarter, and small ones and their asymmetries by more.", "The remaining notes are on the crystal's structure and ground state.", "Pr is calculated as trivalent, with its 4f electrons held in the core, so their moment and levels are left out. Its PAW file is pslibrary's, regenerated with an added f projector that was set by agreement with VASP."], "structure": {"cell": {"a": 5.02}, "sites": [["Pr", "3c", 0, 0.5, 0.5], ["In", "1a", 0, 0, 0], ["O", "1b", 0.5, 0.5, 0.5]], "relaxed_in": "r²SCAN", "starting_structure": "a measured one from the Crystallography Open Database"}, "values": {"sites": {"Pr": {"Vzz_1e21_V_per_m2": null}, "In": {"Vzz_1e21_V_per_m2": 0.0}, "O": {"Vzz_1e21_V_per_m2": 0.0}}}, "ground_state": {"method": "r²SCAN", "program": "our DFT code", "energy_above_hull_meV_per_atom": 0, "magnetic_order_without_4f_moments": "none"}, "notes_on_the_results": {"notes": ["In 10²¹ V/m², Vzz comes out as −10.4 (asymmetry 0.00) at Pr. That isn't given as a value, since the 4f electrons are frozen as a round shell, which leaves out their own gradient."]}, "run_times": {"this_property": ["Our DFT code, r²SCAN single point with electric field gradients, 2 runs (5 atoms): 7 s (1,458 k-points) and 12 s (3,456 k-points) on 4 vCPUs (AMD EPYC)."]}}